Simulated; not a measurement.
{"formula": "MgCuGa", "space_group": "Imma", "property": "relaxed structure and formation energy", "method": {"name": "r²SCAN", "program": "dft", "known_error": "On alloys and other crystals with few anions or none in our tests, it missed measured formation enthalpies by 0.05 eV per atom and volumes by 1.5% on average. Its competing phases and elements may have used any of our builds. Put on one zero, their energies agreed within 0.13 meV per atom in nine of ten, but about one magnetic run in fifty ended in another state."}, "notes": ["A learned potential took the relaxation's first steps, and DFT finished it. No distortion of lower symmetry was looked for, except any that an order of spins or orbitals brings, so the crystal may be unstable against one.", "The hull is built from a list of measured and predicted phases of these elements, in the same method. Most of those were relaxed by a learned potential and then loosely by DFT, which in a few left the potential's cell as it was.", "In our tests the cohesive energies of 22 transition metals missed by 0.4 eV per atom on average, and a compound carries its elements' errors in proportion.", "The states at the Fermi level are averaged over about 0.1 eV.", "The formation energy is relative to hcp Mg, fcc Cu and α-Ga."], "structure": {"cell": {"a": 5.092, "b": 5.186, "c": 6.98}, "sites": [["Mg", "4e", 0, 0.25, 0.619], ["Cu", "4c", 0.25, 0.25, 0.25], ["Ga", "4a", 0, 0, 0]], "relaxed_in": "r²SCAN", "before_relaxation": {"source": "a calculated one from the Alexandria database", "space_group": "Imma", "cell": {"a": 5.12, "b": 5.303, "c": 7.047}, "sites": [["Mg", "4e", 0, 0.25, 0.6195], ["Cu", "4c", 0.25, 0.25, 0.25], ["Ga", "4a", 0, 0, 0]]}}, "values": {"formation_energy_eV_per_atom": -0.205, "energy_above_hull_meV_per_atom": 19, "cohesive_energy_eV_per_atom": 3.02, "band_gap_eV": 0.0, "states_at_fermi_level_per_eV_per_atom": 0.25, "unenhanced_sommerfeld_coefficient_mJ_per_K2_per_mol_of_atoms": 0.6, "density_g_per_cm3": 5.68, "volume_Å3_per_atom": 15.36, "magnetic_order": "none", "dimensions_of_bonding": 3, "is_polar": false, "nearest_neighbours_Å": {"Cu–Ga": 2.52, "Mg–Cu": 2.87}, "neighbours": {"Mg": "6 Cu (2 at 2.87 and 4 at 3.03 Å), 6 Ga (2 at 2.96 and 4 at 2.98 Å) and 4 Mg (2 at 3.08 and 2 at 3.14 Å)", "Cu": "4 Ga at 2.52 Å, 2 Cu at 2.55 Å and 6 Mg (2 at 2.87 and 4 at 3.03 Å) [icosahedron]", "Ga": "4 Cu at 2.52 Å, 2 Ga at 2.59 Å and 6 Mg (2 at 2.96 and 4 at 2.98 Å) [icosahedron]"}, "lowest_mixture_of_other_formulas": [{"formula": "Mg2Cu3Ga", "space_group": "P6_3/mmc", "share_of_atoms": 0.5, "formation_energy_eV_per_atom": -0.238, "structure_is_from": "Alexandria"}, {"formula": "MgCuGa2", "space_group": "Cmcm", "share_of_atoms": 0.333, "formation_energy_eV_per_atom": -0.187, "structure_is_by_analogy": true}, {"formula": "MgGa", "space_group": "Cmcm", "share_of_atoms": 0.167, "formation_energy_eV_per_atom": -0.173, "structure_is_by_analogy": true}], "energy_above_that_mixture_meV_per_atom": 5}, "notes_on_the_results": {"notes": ["The crystal lies 19 meV per atom above another structure of this formula, one from our own calculations in space group Cmcm. That structure has a formation energy of −0.224 eV per atom and 15.3 Å³ per atom, and is listed with 12 atoms in its primitive cell. On its own mesh of k-points, that structure's gap is zero in r²SCAN.", "The relaxed crystal is itself among the listed phases, one from Alexandria.", "No lower state came from starting with parallel spins."]}, "run_times": {"relaxation_and_ground_state": ["The learned potential PET-MAD, first guess at the structure, which DFT may not use (6 atoms): 13 s on 4 vCPUs (AMD EPYC).", "r²SCAN single point, 5 runs (6 atoms): from 6 s (7×7×7 k-mesh, light settings) to 14 s (10×10×10 k-mesh) on 4 vCPUs (AMD EPYC), summing to 47 s.", "r²SCAN relaxation (6 atoms, 432 k-points, 5 steps): 15 s on 4 vCPUs (AMD EPYC).", "r²SCAN relaxation (6 atoms, 10×10×10 k-mesh, 4 steps): 9 s on 16 vCPUs (AMD EPYC).", "r²SCAN single point with band energies (6 atoms, 8×8×8 k-mesh, bands at 371 k-points): 7 s on 16 vCPUs (AMD EPYC).", "Together these used 9.3 vCPU-minutes."]}}